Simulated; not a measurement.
{"formula": "TaS2", "space_group": "P-3m1", "property": "surface energy and work function", "of": {"face": "(0 0 0 1)", "termination": "S, with Ta at 1.52 Å beneath it as cut"}, "method": {"name": "r²SCAN+rVV10 on a slab", "program": "dft", "known_error": "In our r²SCAN tests, work functions were 0.2 eV too low on average and up to 0.7 (37 faces of 16 crystals), and five elements' mean surface energies within 21% of measurement; compounds' are untested."}, "notes": ["The surface stress is rough: in our test on one face of a metal, it went from 0.8 to 1.9 N/m with the mesh and the thickness.", "Layers, chains or molecules can stay where the learned potential left them, with forces under the limit, so the outer atoms' moves are unsure.", "The cut breaks no bond between nearest neighbours.", "The slab is bare and stoichiometric. A learned potential (PET-OMat) chose its cut and starting positions, from which r²SCAN+rVV10 relaxed it. A reconstruction may have been missed, and no other thickness was tried.", "The values leave out spin–orbit coupling."], "structure": {"cell": {"a": 3.365, "c": 5.953}, "sites": [["Ta", "1a", 0, 0, 0], ["S", "2d", "1/3", "2/3", 0.2553]], "relaxed_in": "r²SCAN+rVV10", "starting_structure": "a calculated one from the Materials Project", "slab": {"atoms": 9, "thickness_A": 17.9, "surface_cell": {"a": 3.37, "b": 3.37, "gamma": 120.0}}}, "values": {"surface_energy_J_per_m2": 0.2, "cleavage_energy_meV_per_A2": 25.2, "work_function_eV": 5.2, "tensile_surface_stress_averaged_over_directions_N_per_m": -0.1, "outer_atoms_move_out_from_slab_middle_A": {"S": 0.02}}, "measured": ["Measured on TaS2 (P-3m1): work function 5.2 eV."], "ground_state": {"method": "r²SCAN+rVV10", "program": "dft", "energy_above_hull_meV_per_atom": 23, "magnetic_order": "none"}, "notes_on_the_results": {"notes": ["The remaining notes are on the crystal's structure and ground state.", "The crystal lies 23 meV per atom above another structure of this formula, a measured one (COD 9007815) in space group P6_3/mmc."]}, "run_times": {"this_property": ["The learned potential PET-OMat, first guess at the structure, which DFT may not use (3 atoms): 10 s on 4 vCPUs (Intel Xeon).", "The learned potential PET-OMat, screening and relaxations of candidate slabs (at most 112 atoms, 12 faces): 72 s on 16 vCPUs (AMD EPYC).", "r²SCAN+rVV10 relaxation in a fixed cell (9 atoms, 121 k-points, cell with vacuum, 4 steps): 7 s on 16 vCPUs (AMD EPYC).", "r²SCAN+rVV10 single point, 2 runs: 9 s (3 atoms, 3,179 k-points) and 11 s (9 atoms, 289 k-points, cell with vacuum) on 4 vCPUs (AMD EPYC).", "Together these used 23 vCPU-minutes."]}}